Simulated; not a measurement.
{"formula": "Nb2Cr4Si3C3", "space_group": "C2/c", "property": "relaxed structure and formation energy", "method": {"name": "r²SCAN", "program": "dft", "known_error": "On magnetic metals in our tests, it missed measured formation enthalpies by 0.08 eV per atom and volumes by 2% on average. Its competing phases and elements may have used any of our builds. Put on one zero, their energies agreed within 0.13 meV per atom in nine of ten, but about one magnetic run in fifty ended in another state."}, "notes": ["A learned potential took the relaxation's first steps, and DFT finished it. No distortion of lower symmetry was looked for, except any that an order of spins or orbitals brings, so the crystal may be unstable against one.", "The hull is built from a list of measured and predicted phases of these elements, in the same method. Most of those were relaxed by a learned potential and then loosely by DFT, which in a few left the potential's cell as it was.", "In our tests the cohesive energies of 22 transition metals missed by 0.4 eV per atom on average, and a compound carries its elements' errors in proportion.", "The states at the Fermi level are averaged over about 0.1 eV.", "A label such as Cr1 counts that element's sites, in the structure's order.", "Our list of phases has no other structure of this formula, so none was compared.", "r²SCAN puts the magnetic metals Cr, Fe and Co too low in energy beside many of their compounds, so one that has been made can seem unstable, most of all where that element is among its competing phases. In our tests, the formation energies of CoSb, Co₂P, Zr₂Co, HfCo₂, FeGe, FeSi and Cr₃Si lay about 0.1 to 0.2 eV per atom above measured ones, but those of Pt's alloys with Cr or Fe (CrPt₃, FePt, FePt₃ and Fe₃Pt) lay about as far below.", "r²SCAN can give a metal moments that are too large, or that the real one lacks, and can choose the wrong order."], "structure": {"cell": {"a": 8.792, "b": 5.065, "c": 12.499, "beta": 103.65}, "sites": [["Nb", "8f", 0.044, 0.0824, 0.8842], ["Cr", "8f", 0.111, 0.4124, 0.084], ["Cr", "8f", 0.2242, 0.4172, 0.416], ["Si", "4e", 0, 0.4702, 0.25], ["Si", "8f", 0.2215, 0.1355, 0.2494], ["C", "4c", 0.25, 0.25, 0], ["C", "8f", 0.0835, 0.2504, 0.5001]], "relaxed_in": "r²SCAN", "before_relaxation": {"source": "a calculated one from the Open Quantum Materials Database", "space_group": "C2/c", "cell": {"a": 8.834, "b": 5.095, "c": 12.481, "beta": 103.47}, "sites": [["Nb", "8f", 0.0457, 0.0828, 0.8855], ["Cr", "8f", 0.1098, 0.4126, 0.0829], ["Cr", "8f", 0.2251, 0.4168, 0.4171], ["Si", "4e", 0, 0.4763, 0.25], ["Si", "8f", 0.2181, 0.1317, 0.249], ["C", "4c", 0.25, 0.25, 0], ["C", "8f", 0.0839, 0.2516, 0.5002]]}}, "values": {"formation_energy_eV_per_atom": -0.283, "energy_above_hull_meV_per_atom": 82, "cohesive_energy_eV_per_atom": 5.59, "band_gap_eV": 0.0, "states_at_fermi_level_per_eV_per_atom": 0.54, "unenhanced_sommerfeld_coefficient_mJ_per_K2_per_mol_of_atoms": 1.27, "density_g_per_cm3": 6.31, "volume_Å3_per_atom": 11.27, "magnetic_order": "antiferromagnetic", "kind_of_order_is_decided_in_this_method": true, "net_moment_μB_per_formula_unit": 0.0, "dimensions_of_bonding": 3, "is_polar": false, "nearest_neighbours_Å": {"Cr–C": 1.96, "Nb–C": 2.2, "Cr–Si": 2.49}, "neighbours": {"Nb": "3 C at 2.20 Å, 3 Si (1 at 2.76, 1 at 2.78 and 1 at 2.79 Å), 8 Cr at 2.92 to 2.97 Å and 2 Nb at 3.26 and 3.27 Å [3 more Si at 3.24 to 3.27 Å]", "Cr1 and Cr2": "3 C at 1.96 to 1.99 Å, 3 Si at 2.49 to 2.52 Å, 5 Cr at 2.65 to 2.95 Å and 4 Nb at 2.92 to 2.97 Å", "Si1 and Si2": "4 Cr at 2.49 to 2.52 Å, 4 Si at 2.58 to 2.59 Å and 2 Nb at 2.76 to 2.79 Å", "C1 and C2": "4 Cr at 1.96 to 1.99 Å and 2 Nb at 2.20 Å [CCr₄Nb₂ octahedron, angles 84 to 96°]"}, "lowest_mixture_of_other_formulas": [{"formula": "Nb6C5", "space_group": "C2/m", "share_of_atoms": 0.306, "formation_energy_eV_per_atom": -0.699, "structure_is_from": "the Materials Project"}, {"formula": "Cr3Si", "space_group": "Pm-3n", "share_of_atoms": 0.306, "formation_energy_eV_per_atom": -0.161, "structure_is_from": "the Materials Project"}, {"formula": "SiC", "space_group": "P6_3mc", "share_of_atoms": 0.222, "formation_energy_eV_per_atom": -0.3, "structure_is_from": "the Materials Project"}, {"formula": "Cr5Si3", "space_group": "P6_3/mcm", "share_of_atoms": 0.167, "formation_energy_eV_per_atom": -0.216, "structure_is_by_analogy": true}], "energy_above_that_mixture_meV_per_atom": 82}, "notes_on_the_results": {"notes": ["Through its 3 C, Nb shares edges with 1 Nb and 2 Cr, and corners with 1 Nb (Nb–C–Nb 180°) and 8 Cr. Through its 3 C, each Cr shares edges with 1 Nb and 2 Cr, and corners with 4 Nb and 5 Cr (Cr–C–Cr 95 to 180°). That count leaves out Si.", "The formation energy is relative to bcc Nb, antiferromagnetic bcc Cr, diamond Si and graphite.", "The Cr₅Si₃ in the mixture lies 29 meV per atom below a measured form, which is in space group I4/mcm (COD 1527284)."]}, "run_times": {"relaxation_and_ground_state": ["The learned potential PET-OMat, first guess at the structure, which DFT may not use (24 atoms): 5 s on 4 vCPUs (AMD EPYC).", "r²SCAN single point (24 atoms, 36 k-points, spin-polarised): 53 s on 4 vCPUs (Intel Xeon).", "r²SCAN single point, 70 runs: from 6 s (24 atoms, 144 k-points, light settings) to 2.6 min (24 atoms, 144 k-points, spin-polarised, light settings) on 16 vCPUs, summing to 59 min.", "r²SCAN relaxation, 6 runs (24 atoms, spin-polarised): from 70 s (144 k-points, 7 steps) to 2.3 min (180 k-points, 10 steps) on 16 vCPUs (Intel Xeon), summing to 10 min.", "r²SCAN single point with band energies (24 atoms, 405 k-points, bands at 265 k-points, spin-polarised): 3.1 min on 16 vCPUs (Intel Xeon).", "Together these used 19 vCPU-hours."]}}